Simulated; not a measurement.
{"formula": "LiRaFeF6", "space_group": "P312", "property": "refractive index and optical absorption", "method": {"name": "r²SCAN+U by independent particles, moved to HSE06's gap, without excitons, local fields, phonons or spin–orbit coupling", "program": "dft", "known_error": "We have no test on magnets, and in our tests on 54 other crystals with direct gaps over 1.2 eV, it missed the refractive index measured below the gap by 3% on average."}, "notes": ["In a magnet one shift for all transitions is crude, and those within an ion's own shell, which colour many such crystals, are missing.", "Spin–orbit coupling, which is left out, narrows the band gap by an estimated 0.08 eV, and may move the onsets by as much.", "The onsets share the error of HSE06's gap. In our tests on 44 magnetic insulators of 3d metals, HSE06 missed the measured gap, mostly an edge of absorption, by 0.7 eV on average, and was usually too wide.", "The remaining notes are on the crystal's structure and ground state.", "Nearly all the compounds of Ra from which the hull is built are copies of like elements' compounds, so a missing competing phase is likelier than usual.", "In our tests on five chlorides and bromides, the gap in r²SCAN with a U was up to 1.5 eV too narrow. We have tested no fluoride, whose gap may be several eV too narrow.", "r²SCAN+U can choose the wrong magnetic order, or give one to a crystal that really has none."], "caution": "Some of these results are doubtful; see the notes after them.", "structure": {"cell": {"a": 5.296, "c": 5.701}, "sites": [["Li", "1a", 0, 0, 0], ["Ra", "1d", "1/3", "2/3", 0.5], ["Fe", "1e", "2/3", "1/3", 0], ["F", "6l", 0.3456, 0.0627, 0.1975]], "relaxed_in": "r²SCAN+U (U = 2.5 eV on Fe)", "starting_structure": "a guess, made by putting other elements into another crystal's structure, with its cell estimated from like compounds, by learned potentials and a fit to DFT's volumes"}, "values": {"refractive_index_at_long_wavelengths": 1.49, "electronic_permittivity": 2.23, "refractive_index_at_589_nm": 1.51, "refractive_index_at_589_nm_by_polarisation": {"across c": 1.5, "along c": 1.51}, "birefringence_at_long_wavelengths": 0.01, "birefringence_at_589_nm": 0.011, "abbe_number": 60, "onset_of_direct_absorption_at_1_per_μm_eV": 5.44, "onset_above_band_gap_eV": 0.08, "onset_of_direct_absorption_at_10_per_μm_eV": 6.49, "direct_absorption_at_589_nm_per_μm": 0, "efficiency_of_an_ideal_solar_cell_0.5_μm_thick_by_direct_absorption_percent": 0.0}, "ground_state": {"method": "r²SCAN+U", "program": "dft", "energy_above_hull_meV_per_atom": 26, "magnetic_order": "antiferromagnetic", "kind_of_order_is_decided_in_this_method": false}, "notes_on_the_results": {"notes": ["Every transition is moved up by 1.34 eV, which makes the least direct gap 5.37 eV, as in HSE06. That is also its band gap.", "The transition across r²SCAN+U's least direct gap is forbidden or nearly so: its Kane energy 2|p|²/m is under 0.01 eV. No transition at that point up to 3.0 eV higher has a mean Kane energy of 1 eV.", "Some polarisation reaches 1 per μm at 5.41 eV, but from 5.59 to 6.19 eV none does, and only at 6.25 eV do they all. In between, the strongest absorption falls back to 0.00 per μm, at 5.74 eV.", "Up to 12 eV, the mean ε₂, smoothed by 0.1 eV, has peaks of 1.6 at 6.8 eV, 1.3 at 7.6 eV and 1.5 at 9.0 eV.", "A weaker band lies below the main absorption, and the onset at 1 per μm may be either's.", "The remaining notes are on the crystal's structure and ground state.", "The magnetic order is undecided, since the lowest states are too close to rank with confidence."]}, "run_times": {"this_property": ["HSE06 single point with band energies (18 atoms, 18 k-points, bands at 8 k-points, spin-polarised): 1.9 min on 32 vCPUs (Intel Xeon).", "r²SCAN+U single point with independent-particle optics, 2 runs (18 atoms, 162 k-points, spin-polarised): 2.1 min (1 k-point for the optics, 53 empty bands) and 43 min (78 empty bands, k·p interpolation between the k-points) on 16 vCPUs (Intel Xeon).", "Together these used 13 vCPU-hours."]}}